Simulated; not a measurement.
{"series": "Core levels after adsorption of BuPO3H2 on amorphous SiO₂", "what_changes": "how the surface is ended", "about": "These values are gathered from the members' own records, and the series may have further members that aren't given here. A pair of members is compared in the methods that have both. The methods disagree on it if two put it in opposite orders, each by more than any stated margin, and it's otherwise too close to tell if one is within that margin. Signs are counted likewise. A percentage is null where the mean size is within the margin. Agreement between methods doesn't show that they're right.", "quantities": [{"quantity": "P 2p3/2 binding energy from the clean face's vacuum level, in eV", "methods_and_checks": ["Plane-wave PAW DFT in VASP 6.6.1, as the difference of total energies with and without a core hole, corrected on a surface for the hole's periodic images. Each functional takes the same structure, which r²SCAN+rVV10 in our DFT code relaxed, mostly from a learned potential's proposal. Each element's binding energies are tied to one measured line, so the functionals' agreement on their size shows little, and it's their changes between members that test them. The runs have a frozen core, and on our test molecules r²SCAN's 2p shifts of Al, Si, P and S were on average 6 to 7% larger than all-electron PySCF's, by up to 0.6 eV, and some metals' were off by as large a share or more. A small shift whose initial- and final-state parts nearly cancel can be off by a larger one. A member with unlike atoms of an element gives the sort that its note names. Unless the quantity names an element, that atom can be of another element from one member to the next, as the one that binds comes first. Outside metals each face has its own zero, its vacuum level, so a change of binding energy between faces includes that of their potentials, and spectra wouldn't show it as it stands. Members can differ in their site and coverage, and their own records have the known errors."], "members": [{"member": "amorphous SiO₂ with 4.1 Si–CH₃ per nm²", "note": "2p3/2 of P in BuPO3H2 (which has no bond to the surface), bonded to 3 O and C; its sort is unchecked against measurements", "r²SCAN": 137.97, "HSE06": 138.07, "PBEsol": 137.68}, {"member": "amorphous SiO₂ with 4.1 F per nm²", "note": "2p3/2 of P in BuPO3H2, bonded to 3 O and C; its sort is unchecked against measurements", "r²SCAN": 140.92, "HSE06": 141.06, "PBEsol": 140.56}, {"member": "amorphous SiO₂ with 4.1 OH per nm²", "note": "2p3/2 of P in BuPO3H2 (which has no bond to the surface), bonded to 3 O and C; its sort is unchecked against measurements", "r²SCAN": 139.42, "HSE06": 139.52, "PBEsol": 139.13}, {"member": "dried amorphous SiO₂, with strained, exposed Si and 1.4 free OH per nm²", "note": "2p3/2 of P in BuPO3H2, bonded to 3 O and C; its sort is unchecked against measurements", "r²SCAN": 140.61, "HSE06": 140.75, "PBEsol": 140.29}], "agreement": {"margin": 0.1, "all methods": {"on_each_member's_sign": {"agree": 4, "disagree": 0}, "on_each_pair's_order": {"agree": 6, "disagree": 0}}, "HSE06 against r²SCAN": {"on_each_member's_sign": {"agree": 4, "disagree": 0}, "on_each_pair's_order": {"agree": 6, "disagree": 0}, "mean_difference": 0.12, "mean_absolute_difference_as_percent_of_the_mean_size": 0.1, "mean_absolute_difference_in_changes_between_members_as_percent_of_their_mean_size": 1.6}, "PBEsol against r²SCAN": {"on_each_member's_sign": {"agree": 4, "disagree": 0}, "on_each_pair's_order": {"agree": 6, "disagree": 0}, "mean_difference": -0.315, "mean_absolute_difference_as_percent_of_the_mean_size": 0.2, "mean_absolute_difference_in_changes_between_members_as_percent_of_their_mean_size": 2.4}}}, {"quantity": "shift from free BuPO3H2's P bonded to 3 O and C, in eV", "methods_and_checks": ["Plane-wave PAW DFT in VASP 6.6.1, as the difference of total energies with and without a core hole, corrected on a surface for the hole's periodic images. Each functional takes the same structure, which r²SCAN+rVV10 in our DFT code relaxed, mostly from a learned potential's proposal. Each element's binding energies are tied to one measured line, so the functionals' agreement on their size shows little, and it's their changes between members that test them. The runs have a frozen core, and on our test molecules r²SCAN's 2p shifts of Al, Si, P and S were on average 6 to 7% larger than all-electron PySCF's, by up to 0.6 eV, and some metals' were off by as large a share or more. A small shift whose initial- and final-state parts nearly cancel can be off by a larger one. A member with unlike atoms of an element gives the sort that its note names. Unless the quantity names an element, that atom can be of another element from one member to the next, as the one that binds comes first. Outside metals each face has its own zero, its vacuum level, so a change of binding energy between faces includes that of their potentials, and spectra wouldn't show it as it stands. Members can differ in their site and coverage, and their own records have the known errors."], "members": [{"member": "amorphous SiO₂ with 4.1 Si–CH₃ per nm²", "note": "2p3/2 of P in BuPO3H2 (which has no bond to the surface), bonded to 3 O and C; counted from free BuPO3H2's P bonded to 3 O and C; its sort is unchecked against measurements", "r²SCAN": -1.28, "HSE06": -1.3, "PBEsol": -1.35}, {"member": "amorphous SiO₂ with 4.1 F per nm²", "note": "2p3/2 of P in BuPO3H2, bonded to 3 O and C; counted from free BuPO3H2's P bonded to 3 O and C; its sort is unchecked against measurements", "r²SCAN": 1.67, "HSE06": 1.69, "PBEsol": 1.53}, {"member": "amorphous SiO₂ with 4.1 OH per nm²", "note": "2p3/2 of P in BuPO3H2 (which has no bond to the surface), bonded to 3 O and C; counted from free BuPO3H2's P bonded to 3 O and C; its sort is unchecked against measurements", "r²SCAN": 0.17, "HSE06": 0.16, "PBEsol": 0.11}, {"member": "dried amorphous SiO₂, with strained, exposed Si and 1.4 free OH per nm²", "note": "2p3/2 of P in BuPO3H2, bonded to 3 O and C; counted from free BuPO3H2's P bonded to 3 O and C; its sort is unchecked against measurements", "r²SCAN": 1.36, "HSE06": 1.38, "PBEsol": 1.26}], "agreement": {"margin": 0.1, "all methods": {"on_each_member's_sign": {"agree": 4, "disagree": 0}, "on_each_pair's_order": {"agree": 6, "disagree": 0}}, "HSE06 against r²SCAN": {"on_each_member's_sign": {"agree": 4, "disagree": 0}, "on_each_pair's_order": {"agree": 6, "disagree": 0}, "mean_difference": 0.0025, "mean_absolute_difference_as_percent_of_the_mean_size": 1.6, "mean_absolute_difference_in_changes_between_members_as_percent_of_their_mean_size": 1.5}, "PBEsol against r²SCAN": {"on_each_member's_sign": {"agree": 4, "disagree": 0}, "on_each_pair's_order": {"agree": 6, "disagree": 0}, "mean_difference": -0.0925, "mean_absolute_difference_as_percent_of_the_mean_size": 8.3, "mean_absolute_difference_in_changes_between_members_as_percent_of_their_mean_size": 2.7}}}, {"quantity": "O 1s binding energy from the clean face's vacuum level, in eV", "methods_and_checks": ["Plane-wave PAW DFT in VASP 6.6.1, as the difference of total energies with and without a core hole, corrected on a surface for the hole's periodic images. Each functional takes the same structure, which r²SCAN+rVV10 in our DFT code relaxed, mostly from a learned potential's proposal. Each element's binding energies are tied to one measured line, so the functionals' agreement on their size shows little, and it's their changes between members that test them. The runs have a frozen core, and on our test molecules r²SCAN's 2p shifts of Al, Si, P and S were on average 6 to 7% larger than all-electron PySCF's, by up to 0.6 eV, and some metals' were off by as large a share or more. A small shift whose initial- and final-state parts nearly cancel can be off by a larger one. A member with unlike atoms of an element gives the sort that its note names. Unless the quantity names an element, that atom can be of another element from one member to the next, as the one that binds comes first. Outside metals each face has its own zero, its vacuum level, so a change of binding energy between faces includes that of their potentials, and spectra wouldn't show it as it stands. Members can differ in their site and coverage, and their own records have the known errors."], "members": [{"member": "amorphous SiO₂ with 4.1 Si–CH₃ per nm²", "note": "1s of O in BuPO3H2 (which has no bond to the surface), bonded to P; its sort is unchecked against measurements", "r²SCAN": 535.41, "HSE06": 535.37, "PBEsol": 535.44}, {"member": "amorphous SiO₂ with 4.1 F per nm²", "note": "1s of O in BuPO3H2, bonded to P, and to Si of the surface; its sort is unchecked against measurements", "r²SCAN": 539.37, "HSE06": 539.36, "PBEsol": 539.3}, {"member": "amorphous SiO₂ with 4.1 OH per nm²", "note": "1s of O in BuPO3H2 (which has no bond to the surface), bonded to H and P; the mean of 1 at 538.83 and 1 at 539.52 in r²SCAN; its sort is unchecked against measurements", "r²SCAN": 539.18, "HSE06": 539.17, "PBEsol": 539.09}, {"member": "dried amorphous SiO₂, with strained, exposed Si and 1.4 free OH per nm²", "note": "1s of O in BuPO3H2, bonded to P, and to Si of the surface; its sort is unchecked against measurements", "r²SCAN": 539.08, "HSE06": 539.09, "PBEsol": 539.05}]}, {"quantity": "shift from free BuPO3H2's O bonded to P, in eV", "methods_and_checks": ["Plane-wave PAW DFT in VASP 6.6.1, as the difference of total energies with and without a core hole, corrected on a surface for the hole's periodic images. Each functional takes the same structure, which r²SCAN+rVV10 in our DFT code relaxed, mostly from a learned potential's proposal. Each element's binding energies are tied to one measured line, so the functionals' agreement on their size shows little, and it's their changes between members that test them. The runs have a frozen core, and on our test molecules r²SCAN's 2p shifts of Al, Si, P and S were on average 6 to 7% larger than all-electron PySCF's, by up to 0.6 eV, and some metals' were off by as large a share or more. A small shift whose initial- and final-state parts nearly cancel can be off by a larger one. A member with unlike atoms of an element gives the sort that its note names. Unless the quantity names an element, that atom can be of another element from one member to the next, as the one that binds comes first. Outside metals each face has its own zero, its vacuum level, so a change of binding energy between faces includes that of their potentials, and spectra wouldn't show it as it stands. Members can differ in their site and coverage, and their own records have the known errors."], "members": [{"member": "amorphous SiO₂ with 4.1 Si–CH₃ per nm²", "note": "1s of O in BuPO3H2 (which has no bond to the surface), bonded to P; counted from free BuPO3H2's O bonded to P; its sort is unchecked against measurements", "r²SCAN": -1.31, "HSE06": -1.34, "PBEsol": -1.38}, {"member": "amorphous SiO₂ with 4.1 F per nm²", "note": "1s of O in BuPO3H2, bonded to P, and to Si of the surface; counted from free BuPO3H2's O bonded to P; its sort is unchecked against measurements", "r²SCAN": 2.66, "HSE06": 2.66, "PBEsol": 2.48}, {"member": "amorphous SiO₂ with 4.1 OH per nm²", "note": "1s of O in BuPO3H2 (which has no bond to the surface), bonded to P; counted from free BuPO3H2's O bonded to P; its sort is unchecked against measurements", "r²SCAN": 0.45, "HSE06": 0.43, "PBEsol": 0.4}, {"member": "dried amorphous SiO₂, with strained, exposed Si and 1.4 free OH per nm²", "note": "1s of O in BuPO3H2, bonded to P, and to Si of the surface; counted from free BuPO3H2's O bonded to P; its sort is unchecked against measurements", "r²SCAN": 2.36, "HSE06": 2.38, "PBEsol": 2.23}], "agreement": {"margin": 0.1, "all methods": {"on_each_member's_sign": {"agree": 4, "disagree": 0}, "on_each_pair's_order": {"agree": 6, "disagree": 0}}, "HSE06 against r²SCAN": {"on_each_member's_sign": {"agree": 4, "disagree": 0}, "on_each_pair's_order": {"agree": 6, "disagree": 0}, "mean_difference": -0.0075, "mean_absolute_difference_as_percent_of_the_mean_size": 1.0, "mean_absolute_difference_in_changes_between_members_as_percent_of_their_mean_size": 1.2}, "PBEsol against r²SCAN": {"on_each_member's_sign": {"agree": 4, "disagree": 0}, "on_each_pair's_order": {"agree": 6, "disagree": 0}, "mean_difference": -0.107, "mean_absolute_difference_as_percent_of_the_mean_size": 6.3, "mean_absolute_difference_in_changes_between_members_as_percent_of_their_mean_size": 3.3}}}, {"quantity": "C 1s binding energy from the clean face's vacuum level, in eV", "methods_and_checks": ["Plane-wave PAW DFT in VASP 6.6.1, as the difference of total energies with and without a core hole, corrected on a surface for the hole's periodic images. Each functional takes the same structure, which r²SCAN+rVV10 in our DFT code relaxed, mostly from a learned potential's proposal. Each element's binding energies are tied to one measured line, so the functionals' agreement on their size shows little, and it's their changes between members that test them. The runs have a frozen core, and on our test molecules r²SCAN's 2p shifts of Al, Si, P and S were on average 6 to 7% larger than all-electron PySCF's, by up to 0.6 eV, and some metals' were off by as large a share or more. A small shift whose initial- and final-state parts nearly cancel can be off by a larger one. A member with unlike atoms of an element gives the sort that its note names. Unless the quantity names an element, that atom can be of another element from one member to the next, as the one that binds comes first. Outside metals each face has its own zero, its vacuum level, so a change of binding energy between faces includes that of their potentials, and spectra wouldn't show it as it stands. Members can differ in their site and coverage, and their own records have the known errors."], "members": [{"member": "amorphous SiO₂ with 4.1 Si–CH₃ per nm²", "note": "1s of C in BuPO3H2 (which has no bond to the surface), bonded to 2 H, C and P; its sort is unchecked against measurements", "r²SCAN": 289.77, "HSE06": 289.84, "PBEsol": 289.78}, {"member": "amorphous SiO₂ with 4.1 F per nm²", "note": "1s of C in BuPO3H2, bonded to 2 H, C and P; its sort is unchecked against measurements", "r²SCAN": 291.76, "HSE06": 291.85, "PBEsol": 291.74}, {"member": "amorphous SiO₂ with 4.1 OH per nm²", "note": "1s of C in BuPO3H2 (which has no bond to the surface), bonded to 2 H, C and P; its sort is unchecked against measurements", "r²SCAN": 290.43, "HSE06": 290.49, "PBEsol": 290.45}, {"member": "dried amorphous SiO₂, with strained, exposed Si and 1.4 free OH per nm²", "note": "1s of C in BuPO3H2, bonded to 2 H, C and P; its sort is unchecked against measurements", "r²SCAN": 291.88, "HSE06": 291.97, "PBEsol": 291.89}], "agreement": {"margin": 0.1, "all methods": {"on_each_member's_sign": {"agree": 4, "disagree": 0}, "on_each_pair's_order": {"agree": 6, "disagree": 0}}, "HSE06 against r²SCAN": {"on_each_member's_sign": {"agree": 4, "disagree": 0}, "on_each_pair's_order": {"agree": 6, "disagree": 0}, "mean_difference": 0.0775, "mean_absolute_difference_as_percent_of_the_mean_size": 0.0, "mean_absolute_difference_in_changes_between_members_as_percent_of_their_mean_size": 1.4}, "PBEsol against r²SCAN": {"on_each_member's_sign": {"agree": 4, "disagree": 0}, "on_each_pair's_order": {"agree": 6, "disagree": 0}, "mean_difference": 0.005, "mean_absolute_difference_as_percent_of_the_mean_size": 0.0, "mean_absolute_difference_in_changes_between_members_as_percent_of_their_mean_size": 1.6}}}, {"quantity": "shift from free BuPO3H2's C bonded to 2 H, C and P, in eV", "methods_and_checks": ["Plane-wave PAW DFT in VASP 6.6.1, as the difference of total energies with and without a core hole, corrected on a surface for the hole's periodic images. Each functional takes the same structure, which r²SCAN+rVV10 in our DFT code relaxed, mostly from a learned potential's proposal. Each element's binding energies are tied to one measured line, so the functionals' agreement on their size shows little, and it's their changes between members that test them. The runs have a frozen core, and on our test molecules r²SCAN's 2p shifts of Al, Si, P and S were on average 6 to 7% larger than all-electron PySCF's, by up to 0.6 eV, and some metals' were off by as large a share or more. A small shift whose initial- and final-state parts nearly cancel can be off by a larger one. A member with unlike atoms of an element gives the sort that its note names. Unless the quantity names an element, that atom can be of another element from one member to the next, as the one that binds comes first. Outside metals each face has its own zero, its vacuum level, so a change of binding energy between faces includes that of their potentials, and spectra wouldn't show it as it stands. Members can differ in their site and coverage, and their own records have the known errors."], "members": [{"member": "amorphous SiO₂ with 4.1 Si–CH₃ per nm²", "note": "1s of C in BuPO3H2 (which has no bond to the surface), bonded to 2 H, C and P; counted from free BuPO3H2's C bonded to 2 H, C and P; its sort is unchecked against measurements", "r²SCAN": -1.08, "HSE06": -1.08, "PBEsol": -1.14}, {"member": "amorphous SiO₂ with 4.1 F per nm²", "note": "1s of C in BuPO3H2, bonded to 2 H, C and P; counted from free BuPO3H2's C bonded to 2 H, C and P; its sort is unchecked against measurements", "r²SCAN": 0.92, "HSE06": 0.94, "PBEsol": 0.83}, {"member": "amorphous SiO₂ with 4.1 OH per nm²", "note": "1s of C in BuPO3H2 (which has no bond to the surface), bonded to 2 H, C and P; counted from free BuPO3H2's C bonded to 2 H, C and P; its sort is unchecked against measurements", "r²SCAN": -0.41, "HSE06": -0.42, "PBEsol": -0.46}, {"member": "dried amorphous SiO₂, with strained, exposed Si and 1.4 free OH per nm²", "note": "1s of C in BuPO3H2, bonded to 2 H, C and P; counted from free BuPO3H2's C bonded to 2 H, C and P; its sort is unchecked against measurements", "r²SCAN": 1.03, "HSE06": 1.05, "PBEsol": 0.97}], "agreement": {"margin": 0.1, "all methods": {"on_each_member's_sign": {"agree": 4, "disagree": 0}, "on_each_pair's_order": {"agree": 6, "disagree": 0}}, "HSE06 against r²SCAN": {"on_each_member's_sign": {"agree": 4, "disagree": 0}, "on_each_pair's_order": {"agree": 6, "disagree": 0}, "mean_difference": 0.0075, "mean_absolute_difference_as_percent_of_the_mean_size": 1.5, "mean_absolute_difference_in_changes_between_members_as_percent_of_their_mean_size": 1.4}, "PBEsol against r²SCAN": {"on_each_member's_sign": {"agree": 4, "disagree": 0}, "on_each_pair's_order": {"agree": 6, "disagree": 0}, "mean_difference": -0.065, "mean_absolute_difference_as_percent_of_the_mean_size": 7.6, "mean_absolute_difference_in_changes_between_members_as_percent_of_their_mean_size": 1.6}}}, {"quantity": "shift from free BuPO3H2's O bonded to H and P, in eV", "methods_and_checks": ["Plane-wave PAW DFT in VASP 6.6.1, as the difference of total energies with and without a core hole, corrected on a surface for the hole's periodic images. Each functional takes the same structure, which r²SCAN+rVV10 in our DFT code relaxed, mostly from a learned potential's proposal. Each element's binding energies are tied to one measured line, so the functionals' agreement on their size shows little, and it's their changes between members that test them. The runs have a frozen core, and on our test molecules r²SCAN's 2p shifts of Al, Si, P and S were on average 6 to 7% larger than all-electron PySCF's, by up to 0.6 eV, and some metals' were off by as large a share or more. A small shift whose initial- and final-state parts nearly cancel can be off by a larger one. A member with unlike atoms of an element gives the sort that its note names. Unless the quantity names an element, that atom can be of another element from one member to the next, as the one that binds comes first. Outside metals each face has its own zero, its vacuum level, so a change of binding energy between faces includes that of their potentials, and spectra wouldn't show it as it stands. Members can differ in their site and coverage, and their own records have the known errors."], "members": [{"member": "amorphous SiO₂ with 4.1 Si–CH₃ per nm²", "note": "1s of O in BuPO3H2 (which has no bond to the surface), bonded to H and P; counted from free BuPO3H2's O bonded to H and P; its sort is unchecked against measurements", "r²SCAN": -1.65, "HSE06": -1.64, "PBEsol": -1.7}, {"member": "amorphous SiO₂ with 4.1 F per nm²", "note": "1s of O in BuPO3H2, bonded to H and P; the mean of 1 at 0.34 and 1 at 0.95 in r²SCAN; counted from free BuPO3H2's O bonded to H and P; its sort is unchecked against measurements", "r²SCAN": 0.64, "HSE06": 0.67, "PBEsol": 0.55}, {"member": "amorphous SiO₂ with 4.1 OH per nm²", "note": "1s of O in BuPO3H2 (which has no bond to the surface), bonded to H and P; the mean of 1 at -0.66 and 1 at 0.05 in r²SCAN; counted from free BuPO3H2's O bonded to H and P; its sort is unchecked against measurements", "r²SCAN": -0.31, "HSE06": -0.3, "PBEsol": -0.35}, {"member": "dried amorphous SiO₂, with strained, exposed Si and 1.4 free OH per nm²", "note": "1s of O in BuPO3H2, bonded to H and P; counted from free BuPO3H2's O bonded to H and P; its sort is unchecked against measurements", "r²SCAN": 0.0, "HSE06": 0.03, "PBEsol": -0.04}], "agreement": {"margin": 0.1, "all methods": {"on_each_member's_sign": {"agree": 3, "disagree": 0, "too_close_to_tell": 1}, "on_each_pair's_order": {"agree": 6, "disagree": 0}}, "HSE06 against r²SCAN": {"on_each_member's_sign": {"agree": 3, "disagree": 0, "too_close_to_tell": 1}, "on_each_pair's_order": {"agree": 6, "disagree": 0}, "mean_difference": 0.02, "mean_absolute_difference_as_percent_of_the_mean_size": 3.1, "mean_absolute_difference_in_changes_between_members_as_percent_of_their_mean_size": 1.1}, "PBEsol against r²SCAN": {"on_each_member's_sign": {"agree": 3, "disagree": 0, "too_close_to_tell": 1}, "on_each_pair's_order": {"agree": 6, "disagree": 0}, "mean_difference": -0.055, "mean_absolute_difference_as_percent_of_the_mean_size": 8.5, "mean_absolute_difference_in_changes_between_members_as_percent_of_their_mean_size": 2.2}}}, {"quantity": "shift from free BuPO3H2's C bonded to 2 H and 2 C, in eV", "methods_and_checks": ["Plane-wave PAW DFT in VASP 6.6.1, as the difference of total energies with and without a core hole, corrected on a surface for the hole's periodic images. Each functional takes the same structure, which r²SCAN+rVV10 in our DFT code relaxed, mostly from a learned potential's proposal. Each element's binding energies are tied to one measured line, so the functionals' agreement on their size shows little, and it's their changes between members that test them. The runs have a frozen core, and on our test molecules r²SCAN's 2p shifts of Al, Si, P and S were on average 6 to 7% larger than all-electron PySCF's, by up to 0.6 eV, and some metals' were off by as large a share or more. A small shift whose initial- and final-state parts nearly cancel can be off by a larger one. A member with unlike atoms of an element gives the sort that its note names. Unless the quantity names an element, that atom can be of another element from one member to the next, as the one that binds comes first. Outside metals each face has its own zero, its vacuum level, so a change of binding energy between faces includes that of their potentials, and spectra wouldn't show it as it stands. Members can differ in their site and coverage, and their own records have the known errors."], "members": [{"member": "amorphous SiO₂ with 4.1 Si–CH₃ per nm²", "note": "1s of C in BuPO3H2 (which has no bond to the surface), bonded to 2 H and 2 C; counted from free BuPO3H2's C bonded to 2 H and 2 C (the mean of 2 such atoms, at 290.74 eV in r²SCAN, which lie from 290.71 to 290.77); its sort is unchecked against measurements", "r²SCAN": -0.93, "HSE06": -0.93, "PBEsol": -0.98}, {"member": "amorphous SiO₂ with 4.1 F per nm²", "note": "1s of C in BuPO3H2, bonded to 2 H and 2 C; the mean of 1 at 0.32 and 1 at 0.50 in r²SCAN; counted from free BuPO3H2's C bonded to 2 H and 2 C (the one at 290.71 eV in r²SCAN, 1.52 and 1.52 Å from its heavy neighbours) and free BuPO3H2's C bonded to 2 H and 2 C (the one at 290.77 eV in r²SCAN, 1.52 and 1.53 Å from its heavy neighbours); its sort is unchecked against measurements", "r²SCAN": 0.41, "HSE06": 0.42, "PBEsol": 0.34}, {"member": "amorphous SiO₂ with 4.1 OH per nm²", "note": "1s of C in BuPO3H2 (which has no bond to the surface), bonded to 2 H and 2 C; counted from free BuPO3H2's C bonded to 2 H and 2 C (the mean of 2 such atoms, at 290.74 eV in r²SCAN, which lie from 290.71 to 290.77); its sort is unchecked against measurements", "r²SCAN": -0.74, "HSE06": -0.77, "PBEsol": -0.81}, {"member": "dried amorphous SiO₂, with strained, exposed Si and 1.4 free OH per nm²", "note": "1s of C in BuPO3H2, bonded to 2 H and 2 C; the mean of 1 at 0.46 and 1 at 0.57 in r²SCAN; counted from free BuPO3H2's C bonded to 2 H and 2 C (the one at 290.71 eV in r²SCAN, 1.52 and 1.52 Å from its heavy neighbours) and free BuPO3H2's C bonded to 2 H and 2 C (the one at 290.77 eV in r²SCAN, 1.52 and 1.53 Å from its heavy neighbours); its sort is unchecked against measurements", "r²SCAN": 0.51, "HSE06": 0.53, "PBEsol": 0.46}], "agreement": {"margin": 0.1, "all methods": {"on_each_member's_sign": {"agree": 4, "disagree": 0}, "on_each_pair's_order": {"agree": 5, "disagree": 0, "too_close_to_tell": 1}}, "HSE06 against r²SCAN": {"on_each_member's_sign": {"agree": 4, "disagree": 0}, "on_each_pair's_order": {"agree": 5, "disagree": 0, "too_close_to_tell": 1}, "mean_difference": 0.0, "mean_absolute_difference_as_percent_of_the_mean_size": 2.3, "mean_absolute_difference_in_changes_between_members_as_percent_of_their_mean_size": 2.9}, "PBEsol against r²SCAN": {"on_each_member's_sign": {"agree": 4, "disagree": 0}, "on_each_pair's_order": {"agree": 5, "disagree": 0, "too_close_to_tell": 1}, "mean_difference": -0.06, "mean_absolute_difference_as_percent_of_the_mean_size": 9.3, "mean_absolute_difference_in_changes_between_members_as_percent_of_their_mean_size": 1.5}}}, {"quantity": "shift from free BuPO3H2's C bonded to 3 H and C, in eV", "methods_and_checks": ["Plane-wave PAW DFT in VASP 6.6.1, as the difference of total energies with and without a core hole, corrected on a surface for the hole's periodic images. Each functional takes the same structure, which r²SCAN+rVV10 in our DFT code relaxed, mostly from a learned potential's proposal. Each element's binding energies are tied to one measured line, so the functionals' agreement on their size shows little, and it's their changes between members that test them. The runs have a frozen core, and on our test molecules r²SCAN's 2p shifts of Al, Si, P and S were on average 6 to 7% larger than all-electron PySCF's, by up to 0.6 eV, and some metals' were off by as large a share or more. A small shift whose initial- and final-state parts nearly cancel can be off by a larger one. A member with unlike atoms of an element gives the sort that its note names. Unless the quantity names an element, that atom can be of another element from one member to the next, as the one that binds comes first. Outside metals each face has its own zero, its vacuum level, so a change of binding energy between faces includes that of their potentials, and spectra wouldn't show it as it stands. Members can differ in their site and coverage, and their own records have the known errors."], "members": [{"member": "amorphous SiO₂ with 4.1 Si–CH₃ per nm²", "note": "1s of C in BuPO3H2 (which has no bond to the surface), bonded to 3 H and C; counted from free BuPO3H2's C bonded to 3 H and C; its sort is unchecked against measurements", "r²SCAN": -1.02, "HSE06": -1.02, "PBEsol": -1.08}, {"member": "amorphous SiO₂ with 4.1 F per nm²", "note": "1s of C in BuPO3H2, bonded to 3 H and C; counted from free BuPO3H2's C bonded to 3 H and C; its sort is unchecked against measurements", "r²SCAN": -0.01, "HSE06": 0.0, "PBEsol": -0.07}, {"member": "amorphous SiO₂ with 4.1 OH per nm²", "note": "1s of C in BuPO3H2 (which has no bond to the surface), bonded to 3 H and C; counted from free BuPO3H2's C bonded to 3 H and C; its sort is unchecked against measurements", "r²SCAN": -0.85, "HSE06": -0.86, "PBEsol": -0.91}, {"member": "dried amorphous SiO₂, with strained, exposed Si and 1.4 free OH per nm²", "note": "1s of C in BuPO3H2, bonded to 3 H and C; counted from free BuPO3H2's C bonded to 3 H and C; its sort is unchecked against measurements", "r²SCAN": 0.21, "HSE06": 0.22, "PBEsol": 0.16}], "agreement": {"margin": 0.1, "all methods": {"on_each_member's_sign": {"agree": 3, "disagree": 0, "too_close_to_tell": 1}, "on_each_pair's_order": {"agree": 6, "disagree": 0}}, "HSE06 against r²SCAN": {"on_each_member's_sign": {"agree": 3, "disagree": 0, "too_close_to_tell": 1}, "on_each_pair's_order": {"agree": 6, "disagree": 0}, "mean_difference": 0.0025, "mean_absolute_difference_as_percent_of_the_mean_size": 1.4, "mean_absolute_difference_in_changes_between_members_as_percent_of_their_mean_size": 1.5}, "PBEsol against r²SCAN": {"on_each_member's_sign": {"agree": 3, "disagree": 0, "too_close_to_tell": 1}, "on_each_pair's_order": {"agree": 6, "disagree": 0}, "mean_difference": -0.0575, "mean_absolute_difference_as_percent_of_the_mean_size": 11.0, "mean_absolute_difference_in_changes_between_members_as_percent_of_their_mean_size": 0.7}}}, {"quantity": "shift from the substrate's own line, of a surface atom that the species has changed, in eV", "methods_and_checks": ["Plane-wave PAW DFT in VASP 6.6.1, as the difference of total energies with and without a core hole, corrected on a surface for the hole's periodic images. Each functional takes the same structure, which r²SCAN+rVV10 in our DFT code relaxed, mostly from a learned potential's proposal. Each element's binding energies are tied to one measured line, so the functionals' agreement on their size shows little, and it's their changes between members that test them. The runs have a frozen core, and on our test molecules r²SCAN's 2p shifts of Al, Si, P and S were on average 6 to 7% larger than all-electron PySCF's, by up to 0.6 eV, and some metals' were off by as large a share or more. A small shift whose initial- and final-state parts nearly cancel can be off by a larger one. A member with unlike atoms of an element gives the sort that its note names. Unless the quantity names an element, that atom can be of another element from one member to the next, as the one that binds comes first. Outside metals each face has its own zero, its vacuum level, so a change of binding energy between faces includes that of their potentials, and spectra wouldn't show it as it stands. Members can differ in their site and coverage, and their own records have the known errors."], "members": [{"member": "amorphous SiO₂ with 4.1 F per nm²", "note": "2p3/2 of surface Si bonded to 4 O, and to O of the species; its sort is unchecked against measurements", "r²SCAN": 0.05, "HSE06": 0.05, "PBEsol": 0.02}, {"member": "dried amorphous SiO₂, with strained, exposed Si and 1.4 free OH per nm²", "note": "2p3/2 of surface Si bonded to 4 O, and to O of the species; its sort is unchecked against measurements", "r²SCAN": 0.81, "HSE06": 0.84, "PBEsol": 0.76}], "agreement": {"margin": 0.1, "all methods": {"on_each_member's_sign": {"agree": 1, "disagree": 0, "too_close_to_tell": 1}, "on_each_pair's_order": {"agree": 1, "disagree": 0}}, "HSE06 against r²SCAN": {"on_each_member's_sign": {"agree": 1, "disagree": 0, "too_close_to_tell": 1}, "on_each_pair's_order": {"agree": 1, "disagree": 0}, "mean_difference": 0.015, "mean_absolute_difference_as_percent_of_the_mean_size": 3.5, "mean_absolute_difference_in_changes_between_members_as_percent_of_their_mean_size": 3.9}, "PBEsol against r²SCAN": {"on_each_member's_sign": {"agree": 1, "disagree": 0, "too_close_to_tell": 1}, "on_each_pair's_order": {"agree": 1, "disagree": 0}, "mean_difference": -0.04, "mean_absolute_difference_as_percent_of_the_mean_size": 9.3, "mean_absolute_difference_in_changes_between_members_as_percent_of_their_mean_size": 2.6}}}]}